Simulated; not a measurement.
{"formula": "Ga2SbAs", "space_group": "P-4m2", "property": "point defect", "of": {"defect": "O on As's site"}, "method": {"name": "HSE06 supercell at one k-point, with the atoms held where r²SCAN+rVV10 left them after a search in PBEsol, and corrected for its size", "program": "VASP 6.6.1, with our DFT code for the band gap and the permittivities, our DFT code for the step to the valence-band top, and pydefect 0.10.1 for the correction", "known_error": "Twenty donors' levels were 0.13 eV from measured ones on average, but the eight deeper than 0.1 eV were 0.3 off and the worst 1.2. Any check of this hybrid's levels against measurement, here or in the notes, used r²SCAN's step from the supercell's highest filled level to the valence-band top. None was repeated with the hybrid's own step, which is used here. That step is calculated in our DFT code, and is taken to be the same in VASP."}, "notes": ["Charges from +1 to −3 were calculated, in a supercell of 48 atoms whose images lie 11.0 Å apart. There, at one mean-value k-point, away from Γ, VASP relaxed 18 defect structures with PBEsol, and then, with r²SCAN+rVV10, the best at each charge that the defect held. A relaxation stops, often at its first step in the second functional, once it is predicted to gain under 4 meV more in the first or 8 meV in the second, and that gain is counted. One that runs out of steps may have up to 50 meV left. The size correction (after Kumagai and Oba) uses a static permittivity of 15.9. Across a direct gap of only 0.32 eV that permittivity may be too large, and so the correction too small.", "Only the nearest neighbours are listed, so longer bonds may be left out.", "The remaining notes are on the crystal's structure and ground state.", "The ground state's two gaps alone don't show whether spin–orbit coupling has inverted the bands.", "With spin–orbit coupling a gap in r²SCAN+rVV10 is usually too narrow, unless the bands are inverted, so it needn't be nearer the real one than the gap without."], "caution": "The crystal's structure or ground state is in some doubt; see the notes after the results.", "structure": {"cell": {"a": 4.157, "c": 5.88}, "sites": [["Ga", "2g", 0, 0.5, 0.2672], ["Sb", "1a", 0, 0, 0], ["As", "1c", 0.5, 0.5, 0.5]], "relaxed_in": "r²SCAN+rVV10", "starting_structure": "an ordered model of a disordered alloy, made by putting other elements into a structure from the Materials Project or the Crystallography Open Database and relaxing it with the learned potential PET-OMat"}, "values": {"host_band_gap_eV": 0.66, "stable_charges": [1, -1], "further_charges_may_be_stable": true, "transition_levels": [{"charges": "+1/-1", "above_valence_band_eV": 0.3, "below_conduction_band_eV": 0.36}]}, "ground_state": {"method": "r²SCAN+rVV10", "program": "our DFT code", "energy_above_hull_meV_per_atom": 35, "magnetic_order": "none"}, "notes_on_the_results": {"notes": ["VASP then ran HSE06 on three of the defect's structures and on the perfect cell, with the atoms held. Those are the states that were stable in r²SCAN or might become so, and the hybrid hasn't tested any other charge. The valence-band top is the perfect cell's highest level, moved by HSE06's own step from its k-point to the true top, and the gap of 0.7 eV is HSE06's by our DFT code. These values leave out spin–orbit coupling, which narrows the ground state's gap by 0.18 eV. The step from the perfect cell's highest filled level to the valence-band top is 0.56 eV, by two HSE06 runs in our DFT code on r²SCAN+rVV10's structures: the perfect supercell at its one k-point, and the crystal's own cell on a k-mesh. Having only one k-point shifts that level, usually downwards through the exact exchange, and counting the step from it cancels that error.", "As the Fermi level rises through the gap, the defect's charge goes from +1 to −1. (+1/−1) lies 0.30 eV above the valence-band top and 0.36 eV below the conduction-band bottom. It takes more than one electron at once, but there the charge 0 lies 0.08 eV higher, so near that a negative U isn't shown.", "Counting from the valence-band top, the study from r²SCAN+rVV10's energies, in the same gap, has (+1/−1) at 0.18 eV.", "At a charge of +1, it has 4 Ga at 2.14 to 2.23 Å, where As had 4 Ga at 2.49 Å. At a charge of −1, it has 3 Ga at 1.94 to 2.08 Å, where As had 4 Ga at 2.49 Å (of which 1 Ga is now 3.11 Å away), and lies 0.8 Å off the site, and one Ga atom has moved 1.0 Å towards the defect's site.", "The remaining notes are on the crystal's structure and ground state.", "In r²SCAN+rVV10, a gap as narrow as this crystal's is often half the real one, or less."]}, "run_times": {"this_property": ["Our DFT code, r²SCAN single point, 2 runs (4 atoms): 5 s (96 k-points) and 7 s (392 k-points) on 4 vCPUs (AMD EPYC).", "Our DFT code, r²SCAN single point with band energies, 4 runs (4 atoms): from 7 s (216 k-points, bands at 13 k-points) to 9 s (216 k-points, bands at 138 k-points) on 4 vCPUs (AMD EPYC), summing to 30 s.", "Our DFT code, HSE06 single point with band energies (4 atoms, 245 k-points, bands at 3 k-points): 44 s on 16 vCPUs (AMD EPYC).", "Our DFT code, r²SCAN DFPT Γ-point phonons, permittivity and Born charges with their ground state (4 atoms, 392 k-points, 4,400-point k-mesh for the density and further k-points of its own for the field's response): 47 s on 16 vCPUs (AMD EPYC).", "pydefect, finite-size charge corrections, 21 runs: 2 to 3 s each on 4 vCPUs (AMD EPYC), summing to 45 s.", "Our DFT code, HSE06 single point of the perfect supercell for the step to the valence-band top (48 atoms, 1 k-point): 9 s on 16 vCPUs (Intel Xeon).", "Our DFT code, HSE06 single point with band edges for the step to the valence-band top (4 atoms, 180 k-points): 7 s on 16 vCPUs (Intel Xeon).", "Its runs, timed or not, include those on the perfect crystal, and the semilocal search for the defect's structures."]}}